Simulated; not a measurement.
{"material": "amorphous Zr₆₁Hf₃₉ oxynitride with 50% N", "nominal_atomic_percent": {"Hf": 15.0, "N": 30.77, "O": 30.77, "Zr": 23.46}, "how_its_cells_were_made": "The learned potential PET-MAD-S 1.6 cooled 6 melts of about 99 atoms (starting temperature 4400 to 4500 K) at 96 to 300 K/ps, with its pressure corrected to DFT's, to 45% of their starting temperature, and then to 300 K in a few ps. VASP, in r²SCAN+rVV10 without spin, then relaxed each glass's atoms and volume at 0 K. Springs kept the hot anions from pairing. So fast a quench leaves more disorder than a real glass has, and the composition may really crystallise or unmix.", "cells": 6, "density": {"method": "The volume that VASP's r²SCAN+rVV10 gave after the learned potential's quench.", "known_error": "It was 4% from the measured density (root mean square) in 45 oxide glasses and dense films.", "g_per_cm3": 7.28}, "thermal_conductivity": {"method": "Calculated by the harmonic theory of Allen and Feldman, in r²SCAN+rVV10 without spin, by our plane-wave PAW DFT code. That relaxed each cell's atoms again at its volume, to 0.003 eV/Å, and found its force constants by perturbation theory, at 500 eV and Γ. They were interpolated to 4×4×4 wavevectors, with the long-ranged forces of the Born charges. A mode's diffusivity sums its couplings to the others by the heat flux, and we gave that sum's delta function a Gaussian's standard deviation of 1.1 to 1.2 meV, which is four spacings of the lower half of the modes. The modes have Bose–Einstein statistics, and the structure is frozen at every temperature. Anharmonicity, the long free paths of sound waves, any electrons' heat and a film's interfaces are left out.", "known_error": "It usually reads low, and it failed its check on films. For about 55 bulk oxide glasses at room temperature, it gave a median 0.8 of the measured value, and 0.65 to 1.1 for eight in ten. About a quarter of those were measured as diffusivities, which we multiplied by our own heat capacities. For 19 oxide and nitride films the median was 0.8 too, but that range was 0.5 to 1.6, and it predicted the changes between one laboratory's films no better than assuming none. In–Zn and In–Ga–Zn oxides read 0.45 to 0.75, and no oxide of Hf or Zr could be checked. Other temperatures are nearly unchecked, and the cold values can be much lower still, as Si₃N₄'s was at 100 K.", "numerical_tests": "In tests on three to fourteen oxide cells each, other k-points, a higher cutoff or HSE06 moved the value at 300 K by under 2%. Twice the atoms moved Al₂O₃'s by 2%, and SiO₂'s by −1 ± 8%. VASP's force constants, with our own sum, agreed within 3% in two cells.", "cautions": ["Some of these results are doubtful; see the notes after them."], "at_300_k_w_per_m_k": 0.877, "its_standard_error_over_the_cells": 0.006, "by_cell_at_300_k_w_per_m_k": {"1": 0.902, "2": 0.881, "3": 0.865, "4": 0.866, "5": 0.87, "6": 0.876}, "thermal_diffusivity_at_300_k_mm2_per_s": 0.366, "by_temperature_w_per_m_k": {"100 K": 0.434, "150 K": 0.601, "200 K": 0.725, "250 K": 0.814, "300 K": 0.877, "400 K": 0.955, "500 K": 0.999, "600 K": 1.03}, "notes_on_the_results": {"cautions": ["In cell 6, the Bragg reflections are near or over our limit for a glass, so there may be some crystalline order.", "In cell 3, some interpolated modes away from Γ are imaginary, and are left out."]}}, "minimum_thermal_conductivity": {"method": "Cahill and Pohl's formula, for comparison, with the speeds of sound from Voigt's averages of VASP's r²SCAN+rVV10 elastic constants. For those a learned potential proposed how the ions follow a strain.", "known_error": "For about 75 oxides and nitrides, the value at 300 K was a median 1.0 times the measured one, and 0.7 to 1.6 for eight in ten. Such cells' Young's moduli average about a fifth under the measured ones, so the speeds are probably a tenth low.", "longitudinal_and_transverse_speeds_km_per_s": [5.44, 2.82], "at_300_k_w_per_m_k": 0.98, "at_high_temperature_w_per_m_k": 1.1}, "thermodynamics": {"method": "Our harmonic sums over the same r²SCAN+rVV10 modes of our DFT code, at constant volume.", "known_error": "They weren't checked against measurements. They leave out anharmonicity, expansion, the glass transition and the configurational entropy.", "heat_capacity_j_per_g_k": {"100 K": 0.135, "150 K": 0.204, "200 K": 0.259, "250 K": 0.299, "300 K": 0.329, "400 K": 0.367, "500 K": 0.388, "600 K": 0.401}, "vibrational_entropy_at_300_k_j_per_k_and_mole_of_atoms": 19.7, "zero_point_energy_mev_per_atom": 68.0}, "vibrations": {"method": "Our sums over the same harmonic r²SCAN+rVV10 modes and Allen–Feldman diffusivities of our DFT code, with the cells pooled. A participation ratio is 1 where all atoms share a mode's energy equally.", "known_error": "They weren't checked against measurements. In four cells of various glasses, VASP's wavenumbers agreed within about 5 cm⁻¹ (root mean square). So small a cell describes the lowest band poorly, and overstates a localised mode's participation ratio.", "columns": ["per cent of the modes", "their mean diffusivity in mm²/s", "per cent of the conductivity at 300 K", "their mean participation ratio at Γ", "per cent of the infrared intensity at Γ, by the Born charges of every cell"], "by_wavenumber_per_cm": {"0 to 50": [1.3, 1.096, 5.2, 0.18, 0.1], "50 to 100": [7.2, 0.548, 13.9, 0.24, 0.7], "100 to 150": [10.2, 0.433, 15.4, 0.27, 1.4], "150 to 200": [9.4, 0.398, 12.8, 0.32, 2.6], "200 to 250": [8.4, 0.339, 9.4, 0.35, 5.0], "250 to 300": [7.7, 0.298, 7.2, 0.35, 9.9], "300 to 350": [6.8, 0.284, 5.7, 0.34, 14.4], "350 to 400": [6.6, 0.311, 5.7, 0.32, 14.2], "400 to 450": [7.1, 0.334, 6.1, 0.33, 14.9], "450 to 500": [7.4, 0.32, 5.6, 0.31, 11.7], "500 to 550": [6.7, 0.296, 4.3, 0.31, 9.0], "550 to 600": [5.6, 0.276, 3.1, 0.28, 6.8], "600 to 650": [3.5, 0.246, 1.6, 0.26, 2.9], "650 to 700": [3.7, 0.303, 1.8, 0.27, 1.9], "700 to 750": [3.7, 0.247, 1.3, 0.23, 1.9], "750 to 800": [2.9, 0.186, 0.7, 0.13, 1.5], "800 to 850": [1.3, 0.096, 0.1, 0.06, 0.9], "850 to 900": [0.3, 0.034, 0.0, 0.03, 0.1], "900 to 950": [0.1, 0.01, 0.0, 0.02, 0.1]}}, "dielectric_response": {"method": "Perturbation theory in r²SCAN+rVV10 by our DFT code, on a shifted 2×2×2 mesh, with the ions' part from the harmonic modes at Γ. One soft mode can dominate that part in a cell, so these are medians over every cell.", "known_error": "These weren't themselves checked against measurements. In 356 oxide cells both constants were a median 2% above those of a method in VASP, whose static constant erred by about 25% against measured oxides. That one was 1.6 to 1.8 times too high for five of nine films with much La or Zr, and only 0.4 to 0.6 of the four highest measured constants, those of Nb₂O₅, SrTa₂O₆, LaLuO₃ and a bismuth borate.", "electronic_dielectric_constant": 6.35, "static_dielectric_constant": 27.1, "mean_born_charges_e": {"Hf": 4.86, "N": -3.45, "O": -2.79, "Zr": 5.06}}, "notes_on_the_results": {"remarks": ["1 of the 6 melts showed Bragg peaks at first, and ended amorphous only when cooled again, faster."]}, "run_times": ["r²SCAN+rVV10 relaxation, perturbation theory with a field and Allen–Feldman sums in our DFT code, 6 runs (96 to 104 atoms): 629 to 886 s each on 16 vCPUs (AMD EPYC)."]}